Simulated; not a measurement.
{"material": "amorphous As₂₆Ge₈Se₆₆", "family": "selector and phase-change alloys", "design": {"base": "Se", "second": "As", "second_percent": 26, "third": "Ge", "third_percent": 8, "fourth": null, "fourth_percent": 0}, "nominal_atomic_percent": {"As": 26.0, "Ge": 8.0, "Se": 66.0}, "method": "A learned potential (a NEP) cooled 6 melts of about 100 atoms (starting temperature 1200 K) at 0.7 K/ps, under 0.3 GPa, and another, PET-MAD, annealed them. r²SCAN+rVV10 then relaxed each glass's atoms and volume at 0 K. The melts were cooled under a load, which was chosen to bring six trial glasses near their measured densities. So fast a quench leaves more disorder than a real glass has, and the composition may really crystallise or unmix. VASP then calculated the cells in r²SCAN+rVV10 at one k-point, without spin. A cell counts as relaxed if no force is over 0.15 eV/Å. A learned potential proposes how the ions follow a strain or a field, and directions in which it slides are pinned. That can leave one cell's modulus a fifth too high. The moduli are Voigt's averages, an upper bound. Neighbours are counted within 0.4 Å of the sum of their covalent radii but not across four-membered rings, and their means are over the atoms. The mean bond length averages each kind of bond's median. The formation energy is from the elements' crystals and molecules, whose runs had their own cutoff and k-meshes, with no correction. The electrons' responses are plain r²SCAN's. The spectrum is of independent electrons on a finer mesh, with the empty bands raised by HSE06's shift. Tauc's line is fitted where α is 100,000 to 400,000 per cm. The index is at 1550 nm, from that spectrum alone. The index leaves out the defects' absorption, below the Tauc gap or under 0.25 eV in r²SCAN. A nearly gapless cell's index can be a fifth from the others'.", "check_against_measurements": {"summary": "Against measurements on chalcogenide films and glasses, this method's mean error, and its root-mean-square error in a change, were: density 3% low and 4% (32 cases, and 1 with no value); Young's modulus 14% low and 20% (32 cases); index 7% high and 11% (18 cases); dielectric constant κ 4% high and 24% (8 cases, and 2 with no value); Tauc gap 22% low and 29% (27 cases). Over amorphous materials of all sorts, they were 1% high and 2% for 50 bond lengths, and 1% high and 13% for 53 coordination numbers. Between like materials the Tauc gap did no better than predicting no change. There were too few cases to judge dielectric constant κ. No formation energy or thermal conductivity was compared.", "properties": {"density": {"bar": "met", "least_change_taken_as_resolved": "10%"}, "Young's modulus": {"bar": "missed, with an error in a change of 20%, against a bar of 13% and 44% for predicting no change", "least_change_taken_as_resolved": "22%"}, "refractive index": {"bar": "missed, with an error in a change of 11%, against a bar of 3.5% and 22% for predicting no change", "least_change_taken_as_resolved": "13%"}, "mean bond length": {"bar": "missed, with an error in a change of 2.7% among films, against a bar of 2% and 22% for predicting no change", "least_change_taken_as_resolved": "4%"}, "mean coordination number": {"bar": "missed, with an error in a change of 13% (15% among films), against a bar of 10% and 69% for predicting no change", "least_change_taken_as_resolved": "17%"}}, "failed": {"Tauc gap, between like materials": "an error in a change of 29%, against a bar of 9% and 24% for predicting no change"}}, "remarks": ["Tauc's line is fitted to the cells' mean r²SCAN spectrum of independent electrons, raised by that much, where α is 100,000 to 400,000 cm⁻¹."], "density_g_per_cm3": {"mean": 4.326, "standard_error": 0.025, "cells": 6}, "youngs_modulus_gpa": {"mean": 14.02, "standard_error": 0.881, "cells": 6}, "refractive_index": {"mean": 2.687, "standard_error": 0.032, "cells": 4}, "static_dielectric_constant": {"mean": 10.031, "standard_error": 0.493, "cells": 4}, "tauc_gap_ev": {"mean": 1.732, "standard_error": 0.039, "cells": 4}, "mean_coordination": {"mean": 2.423, "standard_error": 0.006, "cells": 6}, "mean_bond_length_angstrom": {"mean": 2.408, "standard_error": 0.001, "cells": 6}, "formation_energy_ev_per_atom": {"mean": -0.069, "standard_error": 0.003, "cells": 6}, "reuss_lower_bound_on_youngs_modulus_gpa": 11.963, "neighbours": {"As": {"As": {"number": 0.103, "median_distance_angstrom": 2.508}, "Se": {"number": 2.917, "median_distance_angstrom": 2.427}}, "Ge": {"As": {"number": 0.021, "median_distance_angstrom": 2.49}, "Se": {"number": 3.979, "median_distance_angstrom": 2.378}}, "Se": {"As": {"number": 1.149, "median_distance_angstrom": 2.427}, "Ge": {"number": 0.482, "median_distance_angstrom": 2.378}, "Se": {"number": 0.364, "median_distance_angstrom": 2.359}}}, "spectrum": {"note": "Near and below the gap it includes the defect states that so fast a quench leaves.", "photon_energy_ev": [0.7, 1.2, 1.7, 2.2, 2.7, 3.2, 3.7, 4.2, 4.7], "epsilon_2": [0.0, 0.237, 0.532, 1.611, 4.367, 7.025, 8.338, 8.694, 8.626]}, "notes_on_the_results": {"remarks": ["HSE06's highest filled and lowest empty levels at Γ, which may be a defect's, lie 1.22, 1.97, 1.43, 1.01 eV apart in the cells. It puts the six levels on each side of the gap 0.54 eV further apart, on average, than r²SCAN does.", "The cells' own indices are 2.648, 2.640, 2.678, 2.778, and those cells' mean density is 4.312 g/cm³."]}, "run_times": ["melt and quench on a learned NEP in LAMMPS, and an anneal on PET-MAD-S 1.6, 6 runs (100 atoms): 990 to 1,140 s each on 4 vCPUs (AMD EPYC).", "r²SCAN+rVV10 relaxation in VASP, 6 runs (100 atoms): 394 to 1,514 s each on 16 vCPUs (AMD EPYC, Intel Xeon).", "r²SCAN response to a field in VASP, 4 runs (100 atoms): 1,797 to 3,168 s each on 16 vCPUs (AMD EPYC).", "r²SCAN+rVV10 force constants in VASP, 4 runs (100 atoms): 465 to 967 s each on 16 vCPUs (AMD EPYC, Intel Xeon).", "r²SCAN+rVV10 elastic constants in VASP, 6 runs (100 atoms): 748 to 1,531 s each on 16 vCPUs (AMD EPYC, Intel Xeon).", "HSE06 levels in VASP, 4 runs (100 atoms): 149 to 504 s each on 16 vCPUs (AMD EPYC, Intel Xeon).", "r²SCAN optical spectrum in VASP, 4 runs (100 atoms): 494 to 640 s each on 16 vCPUs (AMD EPYC)."]}